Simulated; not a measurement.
{"step": "BH3* → BH2* + H*", "face": "Mo(110)", "about": "Part of a network of reactions for the thermal atomic layer deposition of Mo on itself. The slab was cut from the crystal at rev-vdW-DF2's lattice (a = 3.149 Å), and is 6.7 Å thick, with its lowest 50% of atoms held. In rev-vdW-DF2's tests of this slab with Cl, CO and an adatom, a finer k-mesh than the energies' moved an energy of adsorption by up to 0.03 eV (1.5%), a wider cell (where the site was the same) by 0.02 eV (0.8%), and more held layers by 0.02 eV (0.9%), where the percentages are of those energies' mean size. ", "method": "Plane-wave PAW DFT in our DFT code. rev-vdW-DF2 made the structures and vibrations, from starts that learned potentials proposed, and r²SCAN+rVV10, optB88-vdW and RPBE are single points on those structures. optB88-vdW is close kin to rev-vdW-DF2, so their agreement shows little, and RPBE has no dispersion, so it binds large fragments too weakly. A star marks what is adsorbed. Each fragment is alone in its cell on a clean face, where a film that grows is crowded and rough. Energies are electronic, with no zero-point energy unless they say so. The slab is Mo64, with its lowest 32 atoms held, in a cell of 1.12 nm² by 22.5 Å, with a dipole correction. Its k-mesh is 2×2 shifted for structures and 3×3 for energies, which are extrapolated from a Gaussian smearing of 0.2 eV. Each energy had a search for lower electronic states. rev-vdW-DF2's also tested for a magnet, and the other methods have spin only where it found one. Wavenumbers are with the slab held still, so by the reduced mass the stretch of a bond to one of its atoms is too low, by up to about half where that atom is much the lighter. Reactants and products are each at their lowest found, and apart, from runs that aren't among those timed here. Free molecules and solids were relaxed in rev-vdW-DF2 too, in cells and meshes of their own, and each method has one cutoff for them and the slab. Atoms count as bonded within 1.22 times the sum of their covalent radii plus 0.1 Å, and hollows of different stacking aren't told apart.", "search": "The learned potential PET-MAD began 18 scans and 40 guesses with the bonds half made, and refined the lowest, which it also tried at 24 other places. Another learned potential climbed from 32 copies of the lowest tops. DFT tried 2 of the lowest paths, and a lower one may exist. Moves between sites and conformers are taken to be faster than the step. One calculator jumped between all these structures, which is the likely cause of any warning on its trajectory's energy.", "known_errors": ["Against 15 barriers of small molecules on Ru, Rh, Ir and NiAl, derived from measurements (three are those of functionals that match molecular beams, one of them RPBE), the mean absolute error was 0.41 eV (46% of the mean size) in rev-vdW-DF2, 0.50 (55%) in r²SCAN+rVV10, 0.35 (39%) in optB88-vdW and 0.16 (18%) in RPBE. On average rev-vdW-DF2 put the 7 from the gas 0.56 eV (77%) too low, the 5 splittings on the surface 0.29 eV (31%) too low and the 3 recombinations 0.28 eV (22%) too high. In rev-vdW-DF2, 29 differences between them of over 0.2 eV (0.87 on average) were 58% off, and 86% had the right sign. So rev-vdW-DF2 missed our pass mark (0.2 eV and 25%, with differences under 50% off and 85% right in sign). RPBE met it. Trends between faces are barely tested. No measured case had a halogen, a precursor or a large ligand, or was on Mo or a silicide.", "A random 162 steps were searched again on PET-MAD alone, about three times as hard and from another seed. In rev-vdW-DF2 its top was over 0.1 eV lower (about 14% of a typical barrier) in 24, and that much higher in 11. Only 10 of the lower ones were converged saddles that lead to the products, and those were at most 0.5 eV lower.", "As a test of the program alone, VASP made r²SCAN+rVV10 single points on the same structures for 1099 steps of smaller fragments without spin. Its barriers differed from our DFT code's by a mean 0.004 eV (0.6% of their mean size), and by at most 0.03."], "outcome": "The top is a saddle that was converged on DFT's forces, with a negative curvature along its mode. DFT relaxations from its two sides gave the structures before and after it. Those could stop at 0.05 eV/Å, so either may be a shelf and no true minimum.", "top_above_the_reactants_eV": {"rev-vdW-DF2": 0.4, "r²SCAN+rVV10": 0.36, "optB88-vdW": 0.42, "RPBE": 0.35, "range": "0.07 eV, 18% of their mean size (0.06 eV without RPBE)"}, "top_above_the_free_molecule_eV": {"rev-vdW-DF2": -2.57, "r²SCAN+rVV10": -2.82, "optB88-vdW": -2.39, "RPBE": -2.09, "range": "0.73 eV, 30% of their mean size (0.43 eV without RPBE)", "signs": "agree"}, "reaction_energy_eV": {"rev-vdW-DF2": -0.2, "r²SCAN+rVV10": -0.29, "optB88-vdW": -0.17, "RPBE": -0.19, "range": "0.12 eV, 56% of their mean size (0.12 eV without RPBE)", "signs": "agree"}, "rates": {"about": "By transition-state theory, at kT/h over the highest in free energy of the top and the two sides, with no tunnelling, diffusion or count of equivalent paths. Where two fragments meet, a constant is per site, and is to be multiplied by both coverages. The adsorbate's atoms vibrate harmonically on a rigid slab, with imaginary modes and those under 50 cm⁻¹ raised to that, which understates the entropy of what is loosely bound.", "°C": [200, 300, 400], "forward": {"rev-vdW-DF2_zero_point_change_to_the_top_eV": -0.1, "rev-vdW-DF2_prefactor_over_the_top_at_300_°C_per_s": "2.4e+13", "log10_rate_constant_per_s": {"rev-vdW-DF2": [10.1, 10.7, 11.2], "r²SCAN+rVV10": [10.5, 11.1, 11.5], "optB88-vdW": [9.8, 10.5, 11.0], "RPBE": [10.6, 11.1, 11.5], "range": [0.8, 0.6, 0.5], "range_without_RPBE": [0.7, 0.6, 0.5]}}, "backward": {"rev-vdW-DF2_zero_point_change_to_the_top_eV": -0.01, "rev-vdW-DF2_prefactor_over_the_top_at_300_°C_per_s": "1.0e+13", "log10_rate_constant_per_s": {"rev-vdW-DF2": [6.7, 7.9, 8.6], "r²SCAN+rVV10": [6.1, 7.4, 8.2], "optB88-vdW": [6.8, 7.9, 8.7], "RPBE": [7.2, 8.3, 9.0], "range": [1.1, 0.9, 0.8], "range_without_RPBE": [0.7, 0.5, 0.5]}}, "from_the_gas": {"about": "Of an ideal gas that is trapped at every collision, and then either leaves or takes this step, on 15 sites a nm².", "collisions_per_site_and_s_at_10_Pa": [22000.0, 20000.0, 18000.0], "log10_chance_per_collision": {"rev-vdW-DF2": [0.0, 0.0, 0.0], "r²SCAN+rVV10": [0.0, 0.0, 0.0], "optB88-vdW": [0.0, 0.0, 0.0], "RPBE": [0.0, 0.0, 0.0], "range": [0.0, 0.0, 0.0], "range_without_RPBE": [0.0, 0.0, 0.0]}}}, "in_rev-vdW-DF2": {"apart": {"BH3*": "B to 3 Mo; H to 1 Mo (×3)", "BH2*": "B to 4 Mo; H to 1 Mo (×2)", "H*": "H to 3 Mo"}, "along_the_path": {"before": {"eV_against_the_top_on_the_structures_mesh": -0.33, "parting_B1–H3_Å": 1.27, "bonded": "B to 3 Mo; H to 1 Mo (×3)"}, "top": {"eV_against_the_top_on_the_structures_mesh": 0.0, "parting_B1–H3_Å": 1.78, "bonded": "B to 3 Mo; H to 1 Mo; H to 2 Mo"}, "after": {"eV_against_the_top_on_the_structures_mesh": -0.32, "parting_B1–H3_Å": 2.57, "bonded": "B to 4 Mo; H to 1 Mo; H to 3 Mo"}}, "at_the_top": {"bonds_to_the_slab_Å": {"B1–Mo(s)": [2.24, 2.32, 2.58], "H2–Mo(s)": [1.9], "H3–Mo(s)": [1.89, 2.01]}, "own_bonds_Å": {"B1–H2": 1.3, "B1–H4": 1.21}, "bader_charge_e": -0.86, "bader_charges_e": {"B1": 0.56, "H2": -0.51, "H3": -0.36, "H4": -0.54}, "work_function_eV": {"clean": 4.84, "with_it": 4.85}, "d_band_centre_of_the_bonded_atoms_when_clean_eV": -0.21, "largest_move_of_a_slab_atom_Å": 0.08, "wavenumbers_cm-1": "627i 173 324 391 441 627 699 994 1316 1361 1815 2500", "structure_Å": "B1 0.00 0.00 1.64; H2 -0.18 -1.27 1.83; H3 1.76 0.15 1.39; H4 0.04 0.46 2.76; Mo(s) 1.08 1.27 0.03; Mo(s) -0.77 -1.34 0.02; Mo(s) -1.63 1.23 0.06; Mo(s) 2.04 -1.33 0.06"}}, "notes": ["No barrier was sought between the gas and its adsorbed state."], "run_times": ["a search for a fragment's poses with the learned potential PET-MAD (68 atoms): 85 s on 16 vCPUs (AMD EPYC).", "a search for a step's saddles with the learned potential PET-MAD (68 atoms): 258 s on 16 vCPUs (AMD EPYC).", "rev-vdW-DF2 search for a saddle and its ends in our DFT code, with the learned potential PET-MAD choosing the steps (68 atoms): 684 s on 16 vCPUs (AMD EPYC).", "rev-vdW-DF2 relaxation of a slab in our DFT code (64 atoms): 29 s on 16 vCPUs (AMD EPYC).", "rev-vdW-DF2 single point on a slab in our DFT code, with a search for lower electronic states, 3 runs (64 to 68 atoms): 19 to 393 s each on 16 vCPUs (AMD EPYC).", "r²SCAN+rVV10 single point on a slab in our DFT code, with a search for lower electronic states, 2 runs (64 to 68 atoms): 123 to 248 s each on 16 vCPUs (AMD EPYC).", "optB88-vdW single point on a slab in our DFT code, with a search for lower electronic states, 2 runs (64 to 68 atoms): 37 to 43 s each on 16 vCPUs (AMD EPYC).", "RPBE single point on a slab in our DFT code, with a search for lower electronic states, 2 runs (64 to 68 atoms): 32 to 65 s each on 16 vCPUs (AMD EPYC).", "searches for saddles and their ends with a learned potential, and not DFT (68 atoms): 16 s on one shared H100.", "rev-vdW-DF2 force constants of an adsorbate by finite differences in our DFT code (68 atoms): 480 s on 16 vCPUs (AMD EPYC)."]}